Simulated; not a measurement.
{"formula": "CaTa2N4", "space_group": "Cmcm", "property": "orbital make-up of the electronic states", "method": {"name": "r²SCAN, with Löwdin's projections of the states", "program": "our DFT code", "known_error": "In our tests on 61 crystals, our DFT code and VASP agreed within 0.05 eV on a centre and 1 point on a share nine times in ten, but another choice of orbitals often changes a share by 10 to 60% of itself, and typically moves a centre by 0.1 eV, or by 0.3 for an early metal's d and 0.7 for a metal's p."}, "notes": ["Our DFT code projects the states on free atoms' orbitals, made orthogonal by Löwdin's method, and our own script averages over energy, so counts and shares are approximate.", "A shell's centre is the mean energy of the middle 80% of its filled states, over all its element's atoms, and its marks are the means around their 10% and 90% points. Its count includes its share of the bonds, so a formally empty shell has one too.", "What a shell has below the lowest energy that is counted, as in the 2s bands of N, O and F, is left out, so its count can be short.", "Energies are from the valence-band top, and states are counted down to −12 eV. A shell may have gaps between its marks, so its centre is a mean and needn't be a level. Weight in a distant band can pull a mark far out, and the centre too.", "The shares of the highest filled and the lowest empty state are means over any states that are degenerate with them. Those within 0.3 eV can differ, since a flatter band nearby can outweigh that state.", "The rest of the states lies in shells that aren't named, such as most elements' outer s, or in no orbital, as between the atoms. Most metals' empty p shells aren't projected on, so their neighbours' counts and shares take in part of that weight.", "The empty d shell of Ca is projected on for the shares, and not for the counts.", "The d shell of Ca is wide enough to take in part of the neighbours' states, so its weight in the filled states can be too high.", "These states are calculated without spin–orbit coupling, which would split Ta 5d."], "values": {"filled_shells": {"Ta 5d": {"electrons_per_atom": 2.7, "centre_eV": -3.92, "lower_mark_eV": -5.5, "upper_mark_eV": -1.8}, "N 2p": {"electrons_per_atom": 4.3, "centre_eV": -2.92, "lower_mark_eV": -5.2, "upper_mark_eV": -0.9}}, "shares_within_0.3_eV_of_the_valence_band_top_percent": {"N 2p": 87, "Ta 5d": 8, "Ca 3d": 2, "the rest": 3}, "shares_within_0.3_eV_of_the_conduction_band_bottom_percent": {"Ta 5d": 48, "N 2p": 33, "Ca 3d": 12, "the rest": 7}, "shares_of_the_highest_filled_state_percent": {"N 2p": 94, "Ta 5d": 2, "Ca 3d": 1, "the rest": 3}, "shares_of_the_lowest_empty_state_percent": {"Ta 5d": 47, "N 2p": 35, "Ca 3d": 13, "the rest": 6}}, "structure": {"cell": {"a": 3.086, "b": 10.281, "c": 10.485}, "sites": [["Ca", "4c", 0, 0.1107, 0.25], ["Ta", "8f", 0, 0.366, 0.0762], ["N", "4a", 0, 0, 0], ["N", "4c", 0, 0.4381, 0.25], ["N", "8f", 0, 0.258, 0.6088]], "relaxed_in": "r²SCAN", "starting_structure": "a calculated one from the Open Quantum Materials Database"}, "ground_state": {"method": "r²SCAN", "program": "our DFT code", "energy_above_hull_meV_per_atom": 0, "magnetic_order": "none"}, "notes_on_the_results": {"notes": ["The remaining notes are on the crystal's structure and ground state.", "At its size, the gap in r²SCAN is typically 20 to 40% too narrow, by our tests, and can be under half the real one."]}, "run_times": {"this_property": ["Our DFT code, r²SCAN single point with density of states, 2 runs (14 atoms, 300 k-points, 2,166-point k-mesh for the density of states): 25 to 28 s each on 16 vCPUs (AMD EPYC).", "Of these, the runs added for the analysis of the shells (methods run: r²SCAN) used 7.5 vCPU-minutes.", "Of these, the runs added for the analysis of the band edges (methods run: r²SCAN) used 6.7 vCPU-minutes.", "A calculation may also rest on runs that weren't added for it."]}}